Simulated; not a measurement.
{"formula": "MnPa2SeS4", "space_group": "C2/m", "property": "plasma frequency and Fermi velocity", "method": {"name": "r²SCAN", "program": "The DFT code and BoltzTraP2 26.3.1", "known_error": "In our tests on 28 metals, its plasma frequencies missed the measured ones by 13% in the median and were mostly too high, most of all in the magnets Fe and FeSn, at 1.7 and 2.6 times the measured."}, "notes": ["BoltzTraP2 interpolated the bands from 464 irreducible k-points. The sums over the Fermi surface are at 300 K, without spin–orbit coupling. The plasma frequency is Drude's, unscreened. All electrons are taken to have one mean free path λ, which isn't calculated. Correlations that make electrons heavier are left out.", "In reality an actinide's 5f bands are much changed by spin–orbit coupling and by correlation, which are left out, so these figures are only a rough guide wherever those bands reach the Fermi level.", "These are the figures of the magnetic order that is given, and can change much with that order.", "The remaining notes are on the crystal's structure and ground state.", "Few compounds of Pa have been made, so a missing competing phase is likelier than usual.", "A partly filled 5f shell has several states in r²SCAN, and a calculation can end in one that is up to 0.1 eV per atom above the lowest, with another gap and another ranking of the magnetic orders.", "r²SCAN puts the filled 5f levels of protactinium too high and the empty ones too low, which can close a gap.", "r²SCAN can give a metal moments that are too large, or that the real one lacks, and can choose the wrong order."], "caution": "Some of these results are doubtful; see the notes after them.", "values": {"plasma_frequency_eV": 0.52, "rms_fermi_velocity_1e5_m_per_s": 1.55, "resistivity_times_mean_free_path_1e-16_ohm_m2": 294, "lowest_plasma_frequency_eV": 0.15, "highest_plasma_frequency_eV": 0.64, "resistivity_times_mean_free_path_along_best_axis_1e-16_ohm_m2": 191, "resistivity_times_mean_free_path_along_worst_axis_1e-16_ohm_m2": null}, "structure": {"cell": {"a": 12.249, "b": 3.787, "c": 7.877, "beta": 112.26}, "sites": [["Mn", "2a", 0, 0, 0], ["Pa", "4i", 0.1798, 0, 0.7044], ["Se", "2d", 0, 0.5, 0.5], ["S", "4i", 0.1652, 0, 0.3174], ["S", "4i", 0.3711, 0, 0.0596]], "relaxed_in": "r²SCAN", "starting_structure": "a calculated one from the Alexandria database"}, "ground_state": {"method": "r²SCAN", "program": "dft", "energy_above_hull_meV_per_atom": 37, "magnetic_order": "antiferromagnetic"}, "notes_on_the_results": {"notes": ["The plasma frequency is 0.64 eV along b, 0.62 along a and 0.15 normal to the ab plane, with a root mean square of 0.52. On their own k-mesh, these sums have 0.092 states per eV and atom at the Fermi level.", "The resistivity times λ is 191 × 10⁻¹⁶ Ω m² along b, 218 along a and 2700 normal to the ab plane, with a harmonic mean of 294. A product of over 999 isn't given as a value, since it is only rough, and the k-mesh's noise can make it far too low.", "A plasma frequency under 0.2 eV may be mostly the k-mesh's noise.", "In this method it has few carriers, whose number rests on a slight overlap of the bands, so these figures are only rough.", "The remaining notes are on the crystal's structure and ground state.", "The ground state's moments on protactinium are the spins alone, without the orbital moments that spin–orbit coupling brings. The real moments on protactinium, and their order, may be quite different, or they may vanish.", "The ground state's bands, in r²SCAN, touch or overlap only slightly, and that functional can close a real gap.", "Spin–orbit coupling takes the ground state's density of states at the Fermi level from 0.09 to 0.14 per eV per atom."]}, "run_times": {"this_property": ["r²SCAN single point with band energies, 5 runs (16 atoms, 320 k-points, spin-polarised): from 67 s (bands at 62 k-points) to 5.0 min (bands at 464 k-points) on 16 vCPUs (Intel Xeon), summing to 12 min.", "BoltzTraP2, band interpolation and Boltzmann transport, 3 runs (16 atoms, 16 bands): from 4 s (464 irreducible k-points) to 6 s (62 irreducible k-points) on 4 vCPUs (AMD EPYC), summing to 15 s.", "Together these used 3.3 vCPU-hours."]}}